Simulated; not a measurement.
{"formula": "Ru2PdAl3", "space_group": "P4/mmm", "property": "plasma frequency and Fermi velocity", "method": {"name": "r²SCAN", "program": "The DFT code and BoltzTraP2 26.3.1", "known_error": "In our tests on 28 metals, its plasma frequencies missed the measured ones by 13% in the median and were mostly too high, most of all in the magnets Fe and FeSn, at 1.7 and 2.6 times the measured."}, "notes": ["BoltzTraP2 interpolated the bands from 234 irreducible k-points. The sums over the Fermi surface are at 300 K, without spin–orbit coupling. The plasma frequency is Drude's, unscreened. All electrons are taken to have one mean free path λ, which isn't calculated. Correlations that make electrons heavier are left out."], "values": {"plasma_frequency_eV": 5.41, "rms_fermi_velocity_1e5_m_per_s": 6.57, "resistivity_times_mean_free_path_1e-16_ohm_m2": 12.2, "lowest_plasma_frequency_eV": 3.94, "highest_plasma_frequency_eV": 6.02, "resistivity_times_mean_free_path_along_best_axis_1e-16_ohm_m2": 9.58, "resistivity_times_mean_free_path_along_worst_axis_1e-16_ohm_m2": 26.3}, "structure": {"cell": {"a": 3.017, "c": 8.922}, "sites": [["Ru", "2g", 0, 0, 0.3323], ["Pd", "1a", 0, 0, 0], ["Al", "1d", 0.5, 0.5, 0.5], ["Al", "2h", 0.5, 0.5, 0.1813]], "relaxed_in": "r²SCAN", "starting_structure": "a calculated one from the Open Quantum Materials Database"}, "ground_state": {"method": "r²SCAN", "program": "dft", "energy_above_hull_meV_per_atom": 37, "magnetic_order": "none"}, "notes_on_the_results": {"notes": ["The plasma frequency is 6.02 eV in the ab plane and 3.94 along c, with a root mean square of 5.41. On their own k-mesh, these sums have 0.35 states per eV and atom at the Fermi level.", "The resistivity times λ is 9.58 × 10⁻¹⁶ Ω m² in the ab plane and 26.3 along c, with a harmonic mean of 12.2.", "The remaining notes are on the crystal's structure and ground state.", "The crystal lies 37 meV per atom above another structure of this formula, one built by analogy with a form of LiRu₂Al₃, in space group Cmmm."]}, "run_times": {"this_property": ["r²SCAN single point with band energies, 3 runs (6 atoms, 486 k-points): from 12 s (bands at 234 k-points) to 24 s (bands at 98 k-points) on 4 vCPUs (AMD EPYC), summing to 49 s.", "BoltzTraP2, band interpolation and Boltzmann transport, 2 runs (6 atoms, 7 bands): 14 s (234 irreducible k-points) and 20 s (98 irreducible k-points) on 4 vCPUs (Intel Xeon).", "Together these used 5.5 vCPU-minutes."]}}